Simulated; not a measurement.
{"formula": "TlPbI3", "space_group": "Cmcm", "property": "surface energy and band edges", "of": {"face": "(0 0 1)", "termination": "half a plane of TlI, with I at 2.26 Å beneath it as cut"}, "method": {"name": "r²SCAN+rVV10 on a slab, with HSE06 for the band edges that are marked so", "program": "dft", "known_error": "In our tests on ten faces, ionisation energies were on average 0.4 eV off in HSE06 and 0.8 in r²SCAN, and up to 1.1 and 1.7 too low (MgO), and seven faces' affinities 0.3 and 0.4 eV off on average, and up to 0.9 and 1.2; the surface energy is untested."}, "notes": ["The cut leaves half of one plane on each side, and a face that ends in a whole plane can have very different values.", "The slab is bare and stoichiometric. A learned potential (PET-OMat) chose its cut and starting positions, from which r²SCAN+rVV10 relaxed it, with its middle held. A reconstruction may have been missed.", "The remaining notes are on the crystal's structure and ground state.", "Without spin–orbit coupling, the gap in r²SCAN+rVV10 of a halide of Tl or Pb is typically about 10% too narrow.", "With spin–orbit coupling a gap in r²SCAN+rVV10 is usually too narrow, so it needn't be nearer the real one than the gap without."], "values": {"surface_energy_J_per_m2": 0.24, "ionisation_energy_eV": 6.09, "electron_affinity_eV": 3.65, "ionisation_energy_hse06_eV": 6.29, "electron_affinity_hse06_eV": 3.53, "gap_at_face_eV": 2.44, "tensile_surface_stress_averaged_over_directions_N_per_m": -0.1, "outer_atoms_move_out_from_slab_middle_A": {"Tl": -0.57, "I": 0.14}}, "structure": {"cell": {"a": 4.617, "b": 14.915, "c": 11.796}, "sites": [["Tl", "4c", 0, 0.2473, 0.25], ["Pb", "4a", 0, 0, 0], ["I", "4c", 0, 0.919, 0.25], ["I", "8f", 0, 0.356, 0.5583]], "relaxed_in": "r²SCAN+rVV10", "starting_structure": "a measured one from the Crystallography Open Database", "slab": {"atoms": 40, "thickness_A": 23.6, "surface_cell": {"a": 4.62, "b": 14.91, "gamma": 90.0}}}, "ground_state": {"method": "r²SCAN+rVV10", "program": "dft", "energy_above_hull_meV_per_atom": 0, "magnetic_order": "none"}, "notes_on_the_results": {"notes": ["The cut breaks 5.8 Tl–I (3.58 Å) and 2.9 Pb–I (3.19 Å) bonds per nm², besides 2.9 Tl–I (3.98 Å) contacts, for the two new faces together.", "The values leave out spin–orbit coupling, which takes the crystal's gap from 2.44 to 1.65 eV, and can move both band edges.", "Another cut of this face gives 0.22 J/m², as the mean of its two sides.", "The remaining notes are on the crystal's structure and ground state.", "An estimate puts this formula's other structure higher. It rests on a stored DFT result in the DFT code's r²SCAN, shifted by a fit to the scale of the DFT code's r²SCAN+rVV10. Only the shift depends on a structure that a learned potential relaxed."]}, "run_times": {"this_property": ["The learned potential PET-OMat, first guess at the structure, which DFT may not use (10 atoms): 10 s on 4 vCPUs (AMD EPYC).", "The learned potential PET-OMat, screening and relaxations of candidate slabs, 3 runs (at most 128 atoms): from 35 s (1 face) to 5.3 min (14 faces) on 16 vCPUs, summing to 7.1 min.", "r²SCAN+rVV10 relaxation in a fixed cell, 10 runs (cell with vacuum): from 14 s (10 atoms, 16 k-points, 6 steps) to 1.9 min (40 atoms, 8 k-points, 5 steps) on 16 vCPUs, summing to 7.0 min.", "r²SCAN+rVV10 single point, 10 runs: from 8 s (20 atoms, 24 k-points) to 51 s (60 atoms, 6 k-points, cell with vacuum) on 16 vCPUs, summing to 4.3 min.", "r²SCAN+rVV10 single point, 11 runs: from 12 s (10 atoms, 45 k-points) to 50 s (20 atoms, 10 k-points, cell with vacuum) on 4 vCPUs (AMD EPYC), summing to 4.5 min.", "r²SCAN+rVV10 single point with band energies, 5 runs (cell with vacuum): from 43 s (30 atoms, 10 k-points, bands at 18 k-points) to 2.0 min (40 atoms, 10 k-points, bands at 18 k-points) on 16 vCPUs, summing to 6.5 min.", "r²SCAN+rVV10 single point with band energies (10 atoms, 24 k-points, bands at 1 k-point): 9 s on 4 vCPUs (AMD EPYC).", "HSE06 single point with band energies (10 atoms, 24 k-points, bands at 2 k-points): 20 s on 16 vCPUs (AMD EPYC).", "HSE06 single point, 5 runs (cell with vacuum): from 24 s (10 atoms, 9 k-points) to 2.8 min (40 atoms, 4 k-points) on 16 vCPUs, summing to 5.8 min.", "Together these used 8.6 vCPU-hours.", "These runs were for 5 cuts of its faces together."]}}